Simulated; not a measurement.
{"fragment": "Mo(PF3)3", "formula": "MoP3F9", "face": "tetragonal MoSi₂(112)", "about": "Part of a network of reactions for the thermal atomic layer deposition of MoSi2 on itself. The slab was cut from the crystal at rev-vdW-DF2's lattice (a = 3.215, c = 7.867 Å), and is 8.3 Å thick, with its lowest 57% of atoms held and Si outermost. In rev-vdW-DF2 it had the lowest surface energy of 19 endings of 9 low-index faces that aren't polar, each in its smallest cell, at chemical potentials midway between those of the film's equilibria with its two neighbouring solids. In rev-vdW-DF2's tests of this slab with Cl, CO and an adatom, a finer k-mesh than the energies' moved an energy of adsorption by up to 0.02 eV (1.8%), a wider cell (where the site was the same) by 0.03 eV (2.3%), and more held layers by 0.09 eV (7.4%), where the percentages are of those energies' mean size. Its outer atoms shift off their symmetric places, in patterns that lie within 0.02 eV a cell of one another. The film is taken to be this form of the crystal, though it may grow in another, or be amorphous.", "method": "Plane-wave PAW DFT. rev-vdW-DF2 made the structures and vibrations, from starts that learned potentials proposed, and r²SCAN+rVV10, optB88-vdW and RPBE are single points on those structures. optB88-vdW is close kin to rev-vdW-DF2, so their agreement shows little, and RPBE has no dispersion, so it binds large fragments too weakly. A star marks what is adsorbed. Each fragment is alone in its cell on a clean face, where a film that grows is crowded and rough. Energies are electronic, with no zero-point energy unless they say so. The slab is Mo32Si80, with its lowest 64 atoms held, in a cell of 1.65 nm² by 25 Å, with a dipole correction. Its k-mesh is 2×2 shifted for structures and 2×2 shifted for energies, which are extrapolated from a Gaussian smearing of 0.2 eV. Each energy had a search for lower electronic states. rev-vdW-DF2's also tested for a magnet, and the other methods have spin only where it found one. Free molecules and solids were relaxed in rev-vdW-DF2 too, in cells and meshes of their own, and each method has one cutoff for them and the slab. Atoms count as bonded within 1.22 times the sum of their covalent radii plus 0.1 Å, and hollows of different stacking aren't told apart. Wavenumbers are with the slab held still, so by the reduced mass the stretch of a bond to one of its atoms is too low, by up to about half where that atom is much the lighter.", "search": "The learned potential PET-MAD relaxed 112 starts, which were made by docking it at random sites. It then tried 96 changes to the lowest. Another learned potential relaxed 144 more starts. DFT relaxed 2 of the proposed structures.", "known_errors": ["Against 9 binding energies of H, O and small molecules on Ru, Rh and Ir, derived from measurements, the mean absolute error was 0.33 eV (29% of the mean size) in rev-vdW-DF2, 0.49 (43%) in r²SCAN+rVV10, 0.33 (29%) in optB88-vdW and 0.29 (25%) in RPBE. In rev-vdW-DF2, all of them were too strong. RPBE's error is mostly that of NH₃ and two alkanes, which it binds too weakly or not at all. In rev-vdW-DF2, 7 differences between them of over 0.2 eV (0.61 on average) were 25% off, and 100% had the right sign. So rev-vdW-DF2 missed our pass mark (0.2 eV and 25%, with differences under 50% off and 85% right in sign). Trends between faces are barely tested. No measured case had a halogen, a precursor or a large ligand, or was on Mo or a compound.", "In all 26 whole reactions that were checked against tabulated enthalpies (of metal halides, carbonyls and RuO₄), all four methods put the way from the gaseous precursor to the film too far uphill, by a mean 1.6 to 1.9 eV a molecule (47% to 57% of the mean size). Their spread doesn't show this error, and how it's shared among the steps is unknown.", "A random 75 early fragments were searched again, about three times as hard and from another seed. In rev-vdW-DF2 that found a state over 0.1 eV lower (3% of a mean formation energy) in 6 of them, by at most 0.8 eV. The larger ones among them had had about 50 to 65 starts on PET-MAD, where later ones have 112."], "first_starts_that_became_something_else_on_PET-MAD": {"Mo(PF2)(PF3)2* + F*": 22, "Mo(PF2)2(PF3)* + 2 F*": 20, "Mo(PF2)2F(PF3)* + F*": 7, "Mo(PF2)F(PF3)2*": 4, "others": 24}, "formation_energy_eV": {"reaction": "Mo(solid) + 9 HF(g) + 3 PH3(g) → Mo(PF3)3* + 9 H2(g)", "rev-vdW-DF2": -7.4, "r²SCAN+rVV10": -8.31, "optB88-vdW": -7.81, "RPBE": -4.55, "range": "3.76 eV, 54% of their mean size (0.91 eV without RPBE)", "signs": "agree"}, "in_rev-vdW-DF2": {"bonded": "Mo to 2 Mo and 5 Si", "bonds_to_the_slab_Å": {"Mo1–Si(s)": [2.72, 2.72, 2.73, 2.74, 2.77], "Mo1–Mo(s)": [3.37, 3.43]}, "own_bonds_Å": {"Mo1–P3": 2.35, "F2–P3": 1.59, "P3–F4": 1.58, "P3–F5": 1.6, "Mo1–P7": 2.35, "F6–P7": 1.59, "P7–F8": 1.58, "P7–F9": 1.59, "Mo1–P11": 2.33, "F10–P11": 1.59, "P11–F12": 1.58, "P11–F13": 1.59}, "bader_charge_e": -0.19, "bader_charges_e": {"Mo1": 0.46, "F2": -0.81, "P3": 2.18, "F4": -0.79, "F5": -0.81, "F6": -0.81, "P7": 2.2, "F8": -0.79, "F9": -0.81, "F10": -0.81, "P11": 2.19, "F12": -0.79, "F13": -0.81}, "work_function_eV": {"clean": 4.59, "with_it": 4.93}, "d_band_centre_of_the_bonded_atoms_when_clean_eV": -0.28, "largest_move_of_a_slab_atom_Å": 0.16, "wavenumbers_cm-1": "21 25 28 36 45 51 87 90 95 103 113 137 191 196 202 210 213 216 273 280 300 344 350 358 368 373 377 480 483 495 750 771 780 783 790 793 800 805 858", "structure_Å": "Mo1 0.00 0.00 1.06; F2 -2.41 2.00 2.57; P3 -1.78 0.55 2.50; F4 -1.56 0.38 4.05; F5 -3.17 -0.24 2.48; F6 -0.82 -2.93 2.71; P7 0.31 -1.83 2.51; F8 0.53 -1.53 4.05; F9 1.53 -2.84 2.37; F10 1.84 2.65 2.31; P11 1.41 1.13 2.54; F12 1.01 1.31 4.06; F13 2.87 0.57 2.80; Si(s) -0.10 -0.03 -1.71; Mo(s) 0.67 -2.45 -1.15; Mo(s) -2.51 0.75 -1.14; Si(s) -1.63 -1.64 -0.36; Si(s) 1.56 1.60 -0.49; Si(s) 2.34 -0.93 -0.02; Si(s) -0.90 2.32 -0.02"}, "run_times": ["a search for a fragment's poses with the learned potential PET-MAD (125 atoms): 1,419 s on 16 vCPUs (AMD EPYC).", "relaxations with a learned potential, and not DFT (125 atoms): 22 s on one shared H100.", "rev-vdW-DF2 relaxation of a slab, 3 runs (112 to 125 atoms): 64 to 306 s each on 16 vCPUs (AMD EPYC).", "rev-vdW-DF2 single point on a slab, with a search for lower electronic states, 3 runs (112 to 125 atoms): 43 to 331 s each on 16 vCPUs (AMD EPYC).", "r²SCAN+rVV10 single point on a slab, with a search for lower electronic states, 2 runs (112 to 125 atoms): 109 to 117 s each on 16 vCPUs (AMD EPYC).", "optB88-vdW single point on a slab, with a search for lower electronic states, 2 runs (112 to 125 atoms): 40 to 48 s each on 16 vCPUs (AMD EPYC).", "RPBE single point on a slab, with a search for lower electronic states, 2 runs (112 to 125 atoms): 31 to 39 s each on 16 vCPUs (AMD EPYC).", "rev-vdW-DF2 force constants of an adsorbate by finite differences in the DFT code, 3 runs (125 atoms): 700 to 798 s each on 16 vCPUs (AMD EPYC)."]}